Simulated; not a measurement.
{"formula": "La2Pd3Ga", "space_group": "Fmmm", "property": "Bader charges", "method": {"name": "r²SCAN, with Bader's analysis of the density", "program": "our DFT code", "known_error": "In our tests on over 100 crystals, our DFT code's and VASP's mean charges of an element differed by 0.01 e in the median, and by about 0.3 e at most, in perchlorates, where our DFT code's match a calculation with all the electrons."}, "notes": ["Sites are numbered by element in the order of the structure's list, and are given only where an element's atoms differ by 0.05 e or more.", "A Bader charge is not an oxidation state: in a salt it's usually smaller, and in an alloy it also counts how the atoms share the space.", "Our own script averages the atoms' charges, and gives any maximum of the density on a bond between two like atoms of a non-metal or metalloid to those atoms.", "Electrons between the atoms, as in an electride, count as an atom's unless the density has a maximum there."], "structure": {"cell": {"a": 7.775, "b": 9.143, "c": 15.324}, "sites": [["La", "8f", 0.25, 0.25, 0.25], ["La", "8g", 0.2477, 0, 0], ["Pd", "8i", 0, 0, 0.1689], ["Pd", "16m", 0, 0.2351, 0.4123], ["Ga", "8i", 0, 0, 0.3312]], "relaxed_in": "r²SCAN", "starting_structure": "a calculated one from the Alexandria database"}, "values": {"mean_charges_e": {"La": 1.55, "Pd": -0.99, "Ga": -0.12}, "charges_of_unlike_sites_e": {"Pd1": -1.04, "Pd2": -0.97}, "mean_basin_volumes_Å3": {"La": 22.1, "Pd": 24.4, "Ga": 18.9}}, "ground_state": {"method": "r²SCAN", "program": "our DFT code", "energy_above_hull_meV_per_atom": 49, "magnetic_order": "none"}, "run_times": {"this_property": ["Our DFT code, r²SCAN single point with Bader charges (12 atoms, 400 k-points): 19 s on 16 vCPUs (Intel Xeon)."]}}